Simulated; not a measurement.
{"formula": "CdSiP2", "space_group": "I-42d", "property": "thermal expansion", "method": {"name": "the quasi-harmonic approximation to first order (Grüneisen's relation), by finite displacements in r²SCAN", "program": "The DFT code for the forces and stresses, with our own scripts for the phonons and their sums", "known_error": "In our test of r²SCAN on 31 insulators without moments, mostly simple and all bonded in three dimensions, the mean coefficient near 300 K was typically 9% from the measured one, and nine in ten were within 20%, while the seven whose axes were compared, all uniaxial, were typically 1 × 10⁻⁶/K off along an axis and 4 at worst, which a crystal that expands more may exceed."}, "notes": ["The phonons are frozen waves at 3 special wavevectors, in supercells of up to 32 atoms, with the crystal pulled and pushed by up to 0.8%.", "The modes and the stiffness are kept as at 0 K, so above 300 K a real crystal's coefficient usually rises further than these do.", "The full quasi-harmonic approximation, which lets the crystal soften as it swells, tends to overshoot in insulators. Here it takes each frequency as a straight line in the strain, which raised its value by 1 to 8% in our test on seven cubic crystals.", "Left out are defects, melting and other changes of phase, and any anharmonicity beyond the modes' shift with strain.", "A mean coefficient is over the directions, and at one temperature unless a range is named. The bulk moduli are Reuss's bound. Those at 0 and 300 K are the static lattice's at those temperatures' volumes, so they have only the softening that comes from swelling. The modes are grouped by frequency, and their Grüneisen parameters are weighted by heat capacity. Those, the thermal pressures and any compliances are at the volume of 0 K with zero-point motion, and the mean coefficient is the thermal pressure over three times the modulus there.", "The remaining notes are on the crystal's structure and ground state.", "The gap in r²SCAN is typically 20 to 30% too narrow, by our tests."], "values": {"mean_linear_expansion_at_300_K_1e-6_per_K": 5.1, "expansion_by_axis_at_300_K_1e-6_per_K": {"a": 7.9, "b": 7.9, "c": -0.5}, "thermal_pressure_by_axis_at_300_K_MPa_per_K": {"a": 1.4, "b": 1.4, "c": 0.98}, "compliances_at_0_K_per_TPa": {"S11 + S12": 9.67, "S13": -5.86, "S33": 16.4}, "mean_linear_expansion_by_temperature_1e-6_per_K": {"100 K": 1.5, "200 K": 3.9, "300 K": 5.1, "400 K": 5.7, "500 K": 5.9, "700 K": 6.2, "1000 K": 6.4, "1300 K": 6.4}, "mean_linear_expansion_from_300_to_1000_K_1e-6_per_K": 6.1, "fully_quasi_harmonic_expansion_at_300_K_1e-6_per_K": 5.2, "mean_gruneisen_parameter_at_300_K": 0.75, "mean_frequency_by_third_of_the_modes_cm-1": {"lowest": 92, "middle": 258, "highest": 438}, "gruneisen_parameter_by_third_of_the_modes": {"lowest": 0.1, "middle": 1.0, "highest": 1.3}, "part_of_mean_expansion_by_third_of_the_modes_1e-6_per_K": {"lowest": 0.4, "middle": 2.2, "highest": 2.5}, "thermal_pressure_at_300_K_MPa_per_K": 1.3, "zero_point_swelling_percent_of_volume": 0.49, "volume_at_300_K_Å3_per_atom": 21.4, "density_at_300_K_g_per_cm3": 3.93, "static_bulk_modulus_GPa": 83, "bulk_modulus_at_0_K_GPa": 82, "bulk_modulus_at_300_K_GPa": 81, "heat_capacity_at_constant_pressure_at_300_K_J_per_K_mol_atoms": 21.4, "specific_heat_at_300_K_J_per_g_K": 0.422}, "measured": ["Measured: bulk modulus 97 GPa (chalcopyrite).", "Measured: density 3.97 g/cm³ (298 K, pycnometry).", "Measured: density 3.97 g/cm³ (chalcopyrite, pycnometric).", "Measured: linear thermal expansion coefficient 11 10⁻⁶/K (along a, 300 to 570 K).", "Measured: linear thermal expansion coefficient 0 10⁻⁶/K (along c, 300 to 570 K)."], "structure": {"cell": {"a": 5.696, "c": 10.476}, "sites": [["Cd", "4a", 0, 0, 0], ["Si", "4b", 0, 0, 0.5], ["P", "8d", 0.2963, 0.25, 0.125]], "relaxed_in": "r²SCAN", "starting_structure": "a calculated one from the Open Quantum Materials Database"}, "ground_state": {"method": "r²SCAN", "program": "dft", "energy_above_hull_meV_per_atom": 0, "magnetic_order": "none"}, "notes_on_the_results": {"notes": ["As a check, a set that samples the zone more coarsely (3 special wavevectors, in supercells of up to 32 atoms) gives a mean coefficient of 5.0 × 10⁻⁶/K and a mean Grüneisen parameter of 0.74. Along an axis the two sets' coefficients differ by up to 0.7 × 10⁻⁶/K. Both sets were chosen by the learned potentials PET-OMAD and PET-MAD, which give 0.1 and 5.0 × 10⁻⁶/K for the mean coefficient, on structures that the potentials relaxed and DFT didn't.", "In the coarser set of wavevectors, the Grüneisen parameters of the groups of modes differ by up to 0.06, and their mean frequencies by up to 1%.", "Modes with a negative Grüneisen parameter cancel 3% of what the rest adds to the mean coefficient. In the coarser set that share is 6%.", "In DFT the crystal passes our test of stability at the wavevectors that give these numbers, near the volume that zero-point motion gives it. It is stable throughout the zone in the learned potentials PET-OMAD, PET-MAD and PET-OMat, on structures that the potentials relaxed and DFT didn't.", "A separate calculation of its harmonic spectrum, by frozen waves, found no imaginary mode at its own wavevectors."]}, "run_times": {"this_property": ["The learned potential PET-OMAD, relaxation, and quasi-harmonic phonons in supercells (8-atom unit cell): 2.5 min on 4 vCPUs (AMD EPYC).", "The learned potential PET-MAD, relaxation, and quasi-harmonic phonons in supercells (8-atom unit cell): 3.4 min on 4 vCPUs (AMD EPYC).", "The learned potential PET-OMat, relaxation, and quasi-harmonic phonons in supercells (8-atom unit cell): 2.6 min on 4 vCPUs (AMD EPYC).", "r²SCAN single point, 12 runs (8 atoms, 147 k-points): 11 to 21 s each on 4 vCPUs (Intel Xeon), summing to 3.2 min.", "r²SCAN single point, 292 runs (32 atoms): from 21 s (36 k-points) to 2.4 min (40 k-points) on 16 vCPUs (Intel Xeon), summing to 3.2 h.", "Together these used 51 vCPU-hours."]}}